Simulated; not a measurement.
{"film": "amorphous In–Zn oxide (In:Zn = 5:1)", "defect": "one added H", "series": "Added H atoms in amorphous In–Zn oxide (In:Zn = 5:1), from site to site", "method": "Plane-wave PAW DFT in our DFT code, at the one k-point (¼, ¼, ¼) and at the film's own fixed lattice. r²SCAN found the structures, with the middle of a smooth cutoff at 330 eV in the searches and then at 540 eV. HSE06, DD-PBE0 and HISS are single points at those structures, at 510 eV. DD-PBE0 has 1/ε∞ = 0.244 of exact exchange, by the film's calculated ε∞, and HISS is a double range-separated hybrid. An even number of electrons was relaxed without spin, and then tested for a lower magnetic state in r²SCAN, but in the hybrids only at saddles with a narrow gap. \"HSE06, relaxed\" is no single point, but has each structure converged again in HSE06. At each charge DFT relaxed starting structures about the site, and for a full shell that stayed there a learned potential proposed more. The lowest form at the site was taken, which needn't be the lowest in the cell. Where hops were searched, it then settled, step by step, into any lower minimum that it reaches with its electrons kept, either over less than 0.2 eV or, if that minimum is no hop away, by a way no higher than its lowest hop. Values are for the settled form unless they say otherwise. H was searched throughout one sphere, of radius 3.5 Å about an O, so its forms lie at different places. At +1 it's a hydroxyl. At −1 it was searched as H⁻ on metal, and separately as a hydroxyl beside two electrons that metals trap within 4.2 Å of the H, and a level takes the lower of those in each method unless it says otherwise. That second search mostly began by drawing two metals together as the O between them made way. It had no learned potential, hops or settling, so how fast its form arises is unknown, and charge 0 wasn't started from it. A formation energy has the Fermi level at the conduction edge, counts O from ½O₂ and H from ½H₂ at rest, and has Kumagai and Oba's correction for a charge's images. A level (q/q′) is the Fermi level at which those charges tie. Levels are counted from the same method's conduction edge in the perfect cell, with its atoms at rest, so a negative one is in the gap and a positive one in the band. That edge is at Γ, from a 2×2×2 mesh. Electrons that spread over more than a quarter of the atoms are the band's, and give no value. Atoms' shares and charges, lengths and harmonic wavenumbers are r²SCAN's. A free energy adds the ideal gas and three modes for each atom that comes or goes, and no other change in the film's vibrations or edges. To see whether the glass itself had relaxed, each full shell's form was undone, with any missing O put back in the best of up to 25 holes. A form one hop away wasn't, and may include such a gain. It's the end of one of the lowest few hops, and others may end lower. In, Ga and Zn count as bonded to O within 2.65, 2.35 and 2.5 Å, and to H within 2.45, 2.2 and 2.25. A bond to O is broken or made if it passes that by 0.15 Å on both sides. Coordinates are in Å from the O, the vacant site, the H or the middle of two H.", "film's_making": "The film is modelled by 7 cubic, periodic and stoichiometric cells of 174 atoms, with no surface and no hydrogen of their own. A learned potential cooled each from a melt, at 30 K/ps from 1,900 to 700 K, at no pressure. Most compositions were cooled more slowly, but those like this one then tend to crystallise. 1 more of this film's cells was dropped for beginning to crystallise. r²SCAN relaxed the cells to zero pressure, though a cube keeps a shear stress of about 1 GPa, and aged them: it put a vacancy (neutral, and +2) or a proton at each O, or a hydride beside each metal atom, relaxed, undid that and relaxed again, and kept any form that was over 0.04 eV lower with no O–O or metal–metal bond. A wider search can still find lower ones. A sputtered or ALD film isn't made so, and its structure may differ.", "known_errors": "At 34 sites r²SCAN's search was repeated with twice the effort and another seed. Of their 60 forms, 49 kept their energy within 0.05 eV. Seven came out lower, by up to 0.4 eV (about 30% of r²SCAN's gap), and four higher, by up to 0.75. Forms in five compositions were relaxed again in cells eight times as large, in r²SCAN at the lower cutoff and with no new search. Some bare vacancies then gave their electrons to the band, and fell by 0.4 to 1.5 eV (30% of r²SCAN's gap or more), so the small cell can hold forms that a film wouldn't. They were all three neutral ones whose filled level lay within 0.3 eV of the conduction edge, three of 13 from there to 0.7, and seven of nine at +1 within 0.6, but none of 13 deeper forms. With electrons kept at the defect, 39 levels moved by 0.05 eV (root mean square; 4% of that gap), and 81 formation energies by 0.06, but 20 others, in which more than five atoms move over 0.5 Å, by 0.18 (15%). At the same structures, 16 r²SCAN levels differed in VASP by 0.04 eV, and 40 formation energies by 0.07 (root mean squares; 3 and 5% of the gap). From each method's conduction edge, 29 levels lay on average 0.57 eV higher in r²SCAN than in the RPA with G₀W₀'s edge, and 0.40 higher in HSE06 (19 and 14% of G₀W₀'s gap). DD-PBE0's and HISS's differed from the RPA's by 2 and 5% of it (root mean squares), though their gaps are 17% wider. Those tests were made before the hydroxyl was searched at −1. With about twice the starts its energy stayed within 0.05 eV at 17 of 24 sites, fell at six, by up to 0.3 eV (about 25% of r²SCAN's gap), and rose at one, by 0.4. A site then also starts from the whole cell's other minima, which lowered about one in eight, by a median of 0.3 eV and up to 1.2. Others may be missed by as much. In cells eight times as large, 20 forms with two electrons trapped beside one H were relaxed again too. Five of the nine whose filled level lay over r²SCAN's conduction edge or within 0.3 eV of it gave them to the band, but none of 11 deeper ones. With their electrons kept, their levels moved by 0.05 eV (root mean square; 3% of r²SCAN's gap). With the hydroxyl, 13 r²SCAN levels differed in VASP by 0.02 eV (2% of the gap), and 11 lay on average 0.57 eV over the RPA's, HSE06's 0.36 over, DD-PBE0's 0.04 under and HISS's 0.06 over (19, 12, 1 and 2% of G₀W₀'s gap). The correction for images puts its whole charge at the H, which by a model of two point charges lowers its level by about 0.02 eV.", "lab_check": "We found no measured thermodynamic level or formation energy of this defect in an amorphous film, so those and their trends with composition are unchecked. r²SCAN and HSE06 make H a shallow donor in crystalline ZnO, In₂O₃ and β-Ga₂O₃, as H or muonium is observed to be, while DD-PBE0 and HISS put its (+1/−1) level 0.3 eV under β-Ga₂O₃'s conduction edge. In dense amorphous InGaZnO₄ each method makes the lowest H⁺ stabler than the lowest H⁻ up to the conduction edge, in all eight cells, and in HSE06 no neutral atom was stable at any of 58 sites, as measured carriers and muons imply. A hydroxyl beside two trapped electrons, which was searched after that check, is stabler than the cell's lowest H⁺ at the edge in one of them in DD-PBE0 and HISS, and in none in r²SCAN or HSE06. With no bar set, H⁻'s filled level there (at the 50 or so sites where it stood out from the valence band) was on average 27% shallower in HSE06 than a measured state that grows with H but may be OH's, and 3 to 6% deeper in HISS and DD-PBE0. Five of hydrogen's harmonic wavenumbers in crystalline ZnO and In₂O₃ were 5.3% from measured ones in r²SCAN (root mean square, with the stretches' anharmonicity taken out), which just misses our bar of 5%. HSE06's gap of amorphous InGaZnO₄ is 21% under measured ones, and DD-PBE0's and HISS's are 8 to 9% over.", "cell": {"atoms": "In60 Zn12 O102", "side_Å": 13.3, "film's_density_g/cm³": 6.63}, "site": "cell 1, site 151, an O that was chosen at random, apart from its cell's others", "cell's_gap_eV": {"r²SCAN": 0.87, "HSE06": 1.89, "DD-PBE0": 2.52, "HISS": 2.82, "HSE06, relaxed": 1.94}, "calculated_static_permittivity_in_the_correction": 15.4, "charges": [{"charge": "+1", "starting_structures": "53, of which 17 went to another place or bonding", "hydrogen_is": "a hydroxyl", "hydrogen": [{"nearest_O_Å": 0.978, "next_O_Å": 2.13, "between_those_O_Å": 3.1, "nearest_O's_metals": "Zn at 2.09 Å (5 O), In at 2.21 Å (6 O), In at 2.27 Å (6 O)", "Bader_charge_e": 0.6}], "from_the_chosen_site_Å": 2.97, "film's_change": {"furthest_move": "In by 1.68 Å", "move_over_0.5_Å": "1 In, 2 O and 1 Zn", "bonds_broken": "5 In–O and 1 Zn–O", "bonds_made": "4 In–O and 1 Zn–O"}, "atoms_within_3.5_Å_xyz": "H 0.00 0.00 0.00; O 0.67 0.55 0.45; O -1.28 -1.05 -1.35; In 2.55 0.49 -0.73; Zn 0.09 2.32 1.39; O 2.05 -1.70 -0.61; In 1.34 -0.13 2.51; Zn -2.75 -0.80 -0.11; O -0.14 -1.64 2.49; O 1.41 0.51 -2.62; In 1.02 -2.74 1.06; Zn 1.25 -1.42 -2.60; In -1.46 0.27 -2.91; O -0.44 3.23 -0.31; O -0.32 1.25 3.01; O -0.76 -3.20 0.08; O -3.09 0.98 -0.98", "H's_wavenumbers_cm⁻¹": [3497, 907, 831], "formation_energy_eV": {"r²SCAN": -1.31, "HSE06": -1.01, "DD-PBE0": -0.74, "HISS": -0.45, "HSE06, relaxed": -0.96}, "of_which_the_images'_correction_in_r²SCAN_eV": 0.1, "to_add_for_a_free_energy_eV": {"for its H, against 0.05 bar of H₂": {"100 °C": 0.44}}}, {"charge": "0", "searched_without": "any start from the hydroxyl beside trapped electrons, which with one electron may be a form too, and the lowest", "starting_structures": "2, of which 1 trapped their charge elsewhere in the film and 1 gave electrons to the conduction band", "no_form": "r²SCAN found none here, and the hybrids weren't tried."}, {"charge": "−1", "searched_as": "H⁻ on metal", "starting_structures": "45, of which 4 went to another place or bonding and 21 gave electrons to the conduction band", "hydrogen_is": "H on metal", "hydrogen": [{"nearest_O_Å": 2.613, "its_metals": "In at 1.87 Å (5 O), In at 1.92 Å (4 O)", "Bader_charge_e": -0.47}], "from_the_chosen_site_Å": 2.81, "film's_change": {"furthest_move": "O by 1.66 Å", "move_over_0.5_Å": "1 O and 1 Zn", "bonds_broken": "1 In–O", "bonds_made": "1 In–O and 1 Zn–O"}, "atoms_within_3.5_Å_xyz": "H 0.00 0.00 0.00; In -1.40 0.62 1.07; In 1.75 -0.29 -0.75; O 2.02 1.66 -0.03; O -1.98 -1.51 0.92; Zn 0.53 2.68 -0.65; O 1.56 -2.38 -0.15; O -2.63 0.77 -0.87; Zn -2.35 -1.19 -1.23; O 1.14 -0.79 -2.65; O -1.18 2.73 0.39; In -0.42 -2.99 0.61; O -0.35 0.51 3.02; O -1.16 -2.76 -1.39; O 0.26 2.22 -2.67", "H's_wavenumbers_cm⁻¹": [1615, 690, 494], "highest_filled_Kohn–Sham_level_with_over_8%_on_H,_where_near_or_over_the_valence_edge_eV": {"HISS": -2.68}, "formation_energy_eV": {"r²SCAN": 1.22, "HSE06": 1.21, "DD-PBE0": 0.92, "HISS": 0.93, "HSE06, relaxed": 1.17}, "of_which_the_images'_correction_in_r²SCAN_eV": 0.07, "to_add_for_a_free_energy_eV": {"for its H, against 0.05 bar of H₂": {"100 °C": 0.29}}}, {"charge": "−1", "searched_as": "a hydroxyl beside two trapped electrons", "starting_structures": "92, of which 64 gave electrons to the conduction band, 16 went to another place or bonding and 1 trapped their charge elsewhere in the film. The structure given was relaxed from a minimum of another search in this cell", "hydrogen_is": "a hydroxyl", "hydrogen": [{"nearest_O_Å": 0.982, "next_O_Å": 1.84, "between_those_O_Å": 2.78, "nearest_O's_metals": "In at 2.25 Å (6 O), Zn at 2.30 Å (5 O), In at 2.34 Å (6 O)", "Bader_charge_e": 0.58}], "trapped_electrons": {"of_the_highest_filled_level": "In with 4 O has 18% (and gains 0.63 e), In with 4 O has 13% (and gains 0.43 e)", "closest_of_those_metals": "In–In at 2.97 Å, against 3.85 in the perfect film"}, "from_the_chosen_site_Å": 1.53, "film's_change": {"furthest_move": "O by 1.68 Å", "move_over_0.5_Å": "3 O and 2 In", "bonds_broken": "4 In–O", "bonds_made": "2 In–O"}, "atoms_within_3.5_Å_xyz": "H 0.00 0.00 0.00; O 0.16 0.11 -0.96; O 0.35 -0.09 1.81; In 2.29 -0.16 0.68; O -1.97 -1.56 0.15; O 1.33 -2.16 0.37; In -1.91 -0.41 -1.69; In -0.01 2.44 -0.91; In -0.48 -2.10 1.59; Zn 0.82 -1.98 -1.66; O 2.00 2.02 -0.06; O -1.07 2.53 0.91; Zn -0.34 1.70 2.60; O -2.03 1.81 -1.66", "H's_wavenumbers_cm⁻¹": [3382, 1016, 959], "trapped_electrons'_Kohn–Sham_level_eV": {"r²SCAN": 0.06, "HSE06": -0.37, "DD-PBE0": -0.96, "HISS": -0.77, "HSE06, relaxed": -0.58}, "formation_energy_eV": {"r²SCAN": 1.28, "HSE06": 1.18, "DD-PBE0": 0.91, "HISS": 1.07, "HSE06, relaxed": 1.14}, "of_which_the_images'_correction_in_r²SCAN_eV": 0.05, "to_add_for_a_free_energy_eV": {"for its H, against 0.05 bar of H₂": {"100 °C": 0.45}}, "relaxed_at_+1,_in_r²SCAN_at_the_lower_cutoff": {"over_the_form_given_at_+1_eV": 0.66, "film's_furthest_atom_from_its_first_place_Å": 0.67}}], "level_(+1/−1)_from_the_conduction_edge_eV": {"r²SCAN": 1.26, "HSE06": 1.1, "DD-PBE0": 0.82, "HISS": 0.69, "HSE06, relaxed": 1.05}, "that_level_with_each_form_at_−1_eV": {"searched as H⁻ on metal": {"r²SCAN": 1.26, "HSE06": 1.11, "DD-PBE0": 0.83, "HISS": 0.69, "HSE06, relaxed": 1.07}, "searched as a hydroxyl beside two trapped electrons": {"r²SCAN": 1.3, "HSE06": 1.1, "DD-PBE0": 0.82, "HISS": 0.76, "HSE06, relaxed": 1.05}}, "stable_charge_at_the_conduction_edge,_before_any_hop": {"r²SCAN": "+1", "HSE06": "+1", "DD-PBE0": "+1", "HISS": "+1", "HSE06, relaxed": "+1"}, "those_methods_agree_on_it": true, "repeats": [{"method": "Exact exchange with RPA correlation in our DFT code, on r²SCAN's orbitals, with a screening cutoff of 200 eV and at the same k-point and structures. The program warns of so coarse a mesh, but in one InGaZnO₄ cell a 2×2×2 one moved a level and two barriers by under 0.01 eV (about 1% of a barrier). The gap and the edge are G₀W₀'s, on r²SCAN, with a 2×2×2 mesh and a screening cutoff of 100 eV, and the images' correction is r²SCAN's.", "cell's_gap_eV": 2.03, "level_(+1/−1)_with_the_first_form_at_−1,_from_the_conduction_edge_eV": 0.76}], "notes": ["At charge +1, the film doesn't go back once the defect is undone, but in r²SCAN stays 0.56 eV over where it began.", "In the first form at −1, the film doesn't go back once the defect is undone, but in r²SCAN stays 0.52 eV over where it began.", "In the second form at −1, in r²SCAN, the highest filled level lies over the conduction edge or within 0.3 eV of it, so in a larger cell the band may take its electrons.", "In the second form at −1, the film doesn't go back once the defect is undone, but in r²SCAN stays 0.55 eV over where it began."], "note_on_the_runs": "A run of rough relaxations has up to four, with the time of all and the steps of the longest.", "run_times": ["rough r²SCAN relaxations of a search, in our DFT code, 29 runs (174 to 175 atoms): 65 to 645 s each on 8 vCPUs (AMD EPYC, Intel Xeon).", "relaxations with a learned potential, and not DFT, 2 runs (175 atoms): 7 to 8 s each on one shared H100.", "rough r²SCAN relaxations of a search, in our DFT code, 29 runs (174 to 175 atoms): 138 to 2,815 s each on 4 vCPUs (AMD EPYC, Intel Xeon).", "r²SCAN relaxation and single point, in our DFT code, 6 runs (174 to 175 atoms): 175 to 282 s each on 8 vCPUs (AMD EPYC).", "single points in HSE06, DD-PBE0, HISS, with the search for lower states, in our DFT code, 2 runs (175 atoms): 41 to 45 s each on one H100.", "HSE06 relaxation and single point, in our DFT code, 2 runs (175 atoms): 30 to 34 s each on one H100.", "r²SCAN force constants by finite differences, in our DFT code, 3 runs (175 atoms): 320 to 425 s each on 8 vCPUs (AMD EPYC).", "single points in HSE06, DD-PBE0, HISS, with the search for lower states, in our DFT code, 2 runs (174 to 175 atoms): 39 to 64 s each on one H200.", "HSE06 relaxation and single point, in our DFT code, 2 runs (174 to 175 atoms): 21 s each on one H200.", "the molecule H₂ in each method, in our DFT code (2 atoms): 63 s on one H200.", "single point with r²SCAN, then GW, in our DFT code (174 atoms): 39 s on one H200.", "single point with r²SCAN, then the RPA, in our DFT code (175 atoms): 348 s on one H100.", "single point with r²SCAN, then the RPA, in our DFT code (175 atoms): 102 s on one H200.", "rough r²SCAN relaxations of a search, in our DFT code (174 atoms): 17 s on one H200.", "r²SCAN relaxation and single point, in our DFT code (174 atoms): 19 s on one H200.", "single points in r²SCAN, HSE06, DD-PBE0, HISS, with the search for lower states, in our DFT code (174 atoms): 143 s on one H200.", "single points in HSE06, with the search for lower states, in our DFT code (174 atoms): 45 s on one H200."]}